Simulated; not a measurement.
{"formula": "C2H4LiO5P", "space_group": "P2_1/c", "property": "surface energy and band edges", "of": {"face": "(0 1 0)", "termination": "H, with Li at 0.62 Å beneath it as cut"}, "method": {"name": "r²SCAN+rVV10 on a slab, with HSE06 for the band edges that are marked so", "program": "dft", "known_error": "In our tests on ten faces, ionisation energies were on average 0.4 eV off in HSE06 and 0.8 in r²SCAN, and up to 1.1 and 1.7 too low (MgO), and seven faces' affinities 0.3 and 0.4 eV off on average, and up to 0.9 and 1.2; the surface energy is untested."}, "notes": ["The cut breaks 4.3 Li–O (1.91 Å) bonds per nm², for the two new faces together.", "The slab is bare and stoichiometric. A learned potential (PET-OMat) chose its cut and starting positions, from which r²SCAN+rVV10 relaxed it, with its middle held. A reconstruction may have been missed.", "The remaining notes are on the crystal's structure and ground state.", "The gap in r²SCAN+rVV10 is typically 20 to 30% too narrow, by our tests."], "structure": {"cell": {"a": 6.393, "b": 10.513, "c": 7.283, "beta": 94.64}, "sites": [["Li", "4e", 0.0995, 0.1774, 0.4302], ["H", "4e", 0.0904, 0.0968, 0.0838], ["H", "4e", 0.2788, 0.5516, 0.1042], ["H", "4e", 0.3887, 0.7362, 0.6534], ["H", "4e", 0.4063, 0.5925, 0.5286], ["C", "4e", 0.3898, 0.633, 0.6649], ["C", "4e", 0.4347, 0.094, 0.699], ["P", "4e", 0.1369, 0.5848, 0.7383], ["O", "4e", 0.0318, 0.1473, 0.8883], ["O", "4e", 0.1229, 0.0654, 0.2152], ["O", "4e", 0.1305, 0.6124, 0.9406], ["O", "4e", 0.3538, 0.167, 0.5834], ["O", "4e", 0.3822, 0.5269, 0.2106]], "relaxed_in": "r²SCAN+rVV10", "starting_structure": "a measured one from the Crystallography Open Database", "slab": {"atoms": 104, "thickness_A": 21.0, "surface_cell": {"a": 6.39, "b": 7.28, "gamma": 94.6}}}, "values": {"surface_energy_J_per_m2": 0.29, "ionisation_energy_eV": 7.18, "electron_affinity_eV": 1.48, "ionisation_energy_hse06_eV": 8.03, "electron_affinity_hse06_eV": 1.0, "gap_at_face_eV": 5.69, "tensile_surface_stress_averaged_over_directions_N_per_m": 0.0, "outer_atoms_move_out_from_slab_middle_A": {"H": 0.0}}, "ground_state": {"method": "r²SCAN+rVV10", "program": "dft", "energy_above_hull_meV_per_atom": 110, "magnetic_order": "none"}, "notes_on_the_results": {"notes": ["Some cuts of the crystal, or forms of them, were left out for a molecule that they have, so a lower one may have been missed. A crystal with a scheduled precursor beside another sort of molecule isn't calculated here, since that molecule could be a reagent, and Schedule 2B of the Chemical Weapons Convention lists the precursor as one for chemical weapons."]}, "run_times": {"this_property": ["The learned potential PET-OMat, first guess at the structure, which DFT may not use (52 atoms): 15 s on 4 vCPUs (Intel Xeon).", "The learned potential PET-OMat, screening and relaxations of candidate slabs, 5 runs: from 11 s (at most 128 atoms) to 21 min (at most 200 atoms, 7 faces) on 16 vCPUs (AMD EPYC), summing to 52 min.", "r²SCAN+rVV10 relaxation in a fixed cell, 10 runs (cell with vacuum): from 21 s (52 atoms, 9 k-points, 7 steps) to 98 s (156 atoms, 6 k-points, 10 steps) on 16 vCPUs, summing to 10 min.", "r²SCAN+rVV10 single point, 17 runs: from 7 s (52 atoms, 36 k-points) to 1.8 min (260 atoms, 8 k-points, cell with vacuum) on 16 vCPUs (AMD EPYC), summing to 9.4 min.", "r²SCAN+rVV10 single point (52 atoms, 4 k-points, cell with vacuum): 23 s on 4 vCPUs (AMD EPYC).", "r²SCAN+rVV10 single point with band energies, 7 runs: from 4 s (52 atoms, 12 k-points, bands at 1 k-point) to 3.6 min (260 atoms, 8 k-points, bands at 17 k-points, cell with vacuum) on 16 vCPUs, summing to 11 min.", "HSE06 single point with band energies (52 atoms, 12 k-points, bands at 2 k-points): 19 s on 16 vCPUs (AMD EPYC).", "HSE06 single point, 5 runs (cell with vacuum): from 21 s (52 atoms, 4 k-points) to 78 s (156 atoms, 2 k-points) on 16 vCPUs (AMD EPYC), summing to 5.2 min.", "Together these used 23 vCPU-hours.", "These runs were for 5 cuts of its faces together."]}}